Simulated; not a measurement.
{"formula": "Bi2Si3O9", "space_group": "P6_3/m", "property": "point defect", "of": {"defect": "C on O's site", "site": ["O", "12i", 0.0787, 0.6632, 0.6086]}, "method": {"name": "r²SCAN supercell at one k-point, searched from several starting structures in PBEsol, relaxed in VASP, given its energies by single points in our DFT code, corrected for its size, and set against HSE06's band edges", "program": "VASP 6.6.1 for the supercells' structures, with our DFT code for their energies, our DFT code for the band edges and the permittivity, and pydefect 0.10.1 for the correction", "known_error": "Twenty-four acceptors' levels were 0.26 eV from measured ones on average, and mostly too deep; formation energies were 0.5 eV off for Schottky and Frenkel pairs, nearly all in halides, and a like calculation of neutral oxygen vacancies was 0.8 eV off. All those tests but the oxygen vacancies' had VASP's energies for the supercells, and not our DFT code's. The cells weren't relaxed again in our DFT code, which would usually change the energies only slightly. A capture's relaxation and emission peak are more sensitive to that."}, "notes": ["The remaining notes are on the crystal's structure and ground state.", "With spin–orbit coupling a gap in r²SCAN is usually too narrow, so it needn't be nearer the real one than the gap without."], "caution": "Some of these results are doubtful; see the notes after them.", "values": {"host_band_gap_eV": 5.09, "stable_charges": null, "transition_levels": [{"charges": "+4/+2", "above_valence_band_eV": null, "below_conduction_band_eV": null}, {"charges": "+2/+1", "above_valence_band_eV": null, "below_conduction_band_eV": null}, {"charges": "+1/-1", "above_valence_band_eV": 2.43, "below_conduction_band_eV": 2.65}, {"charges": "-1/-2", "above_valence_band_eV": 3.56, "below_conduction_band_eV": 1.52}], "formation_energy_with_fermi_level_at_valence_band_top_eV": {"+4": null, "+3": 0.95, "+2": null, "+1": 3.12, "0": 5.57, "-1": 7.99, "-2": 11.55}, "formation_energy_with_fermi_level_in_mid_gap_eV": 5.45, "growth_for_these_energies": {"favours_the_defect": "most", "chemical_potentials_from_elements_at_0_K_eV": {"C": 0.0, "O": -2.37}, "in_equilibrium_with": ["elemental Bi", "elemental C", "solid SiO₂ from the Materials Project", "solid Bi₄Si₃O₁₂ from the Materials Project"]}, "unpaired_electrons": {"+4": 0, "+2": 0, "+1": 1, "-1": 1, "-2": 0}}, "structure": {"cell": {"a": 6.844, "c": 9.51}, "sites": [["Bi", "4f", "1/3", "2/3", 0.0252], ["Si", "6h", 0.2793, 0.0653, 0.25], ["O", "6h", 0.0565, 0.8102, 0.25], ["O", "12i", 0.0787, 0.6632, 0.6086]], "relaxed_in": "r²SCAN", "starting_structure": "a calculated one from the Materials Project"}, "ground_state": {"method": "r²SCAN", "program": "our DFT code", "energy_above_hull_meV_per_atom": 3, "magnetic_order": "none"}, "notes_on_the_results": {"notes": ["Charges from +4 to −2 were calculated, in a supercell of 84 atoms whose images lie 9.5 Å apart. There, at one mean-value k-point, away from Γ, VASP relaxed 26 defect structures with PBEsol, and then, with r²SCAN, the best at each charge that the defect held. A relaxation stops, often at its first step in the second functional, once it is predicted to gain under 4 meV more in the first or 8 meV in the second, and that gain is counted. One that runs out of steps may have up to 50 meV left. The size correction (after Kumagai and Oba) uses a static permittivity of 7.3 to 11.1 by axis. Of two sites it is on the one that is lowest at a charge of −2, by 0.34 eV in PBEsol. Its other charges were started only there, and on another site its levels may differ.", "Aligned by the mean electrostatic potential, HSE06's valence-band top lies 0.60 eV below r²SCAN's, and its conduction-band bottom 0.23 eV above r²SCAN's, whose gap is 4.26 eV with the supercell's settings. These values leave out spin–orbit coupling, which narrows the ground state's gap by 0.31 eV. Unless it is said below, a deep level stays put while those edges move, so its depth changes by that edge's shift.", "The formation energies and levels are from single points in our DFT code with r²SCAN, at the same k-point, on the structures that VASP relaxed: the perfect cell's and the defect's at charges of +4, +3, +2, +1, 0, −1 and −2. The elements' energies are our DFT code's too, as the chemical potentials are. The structures, the spins, the orbitals that decide which states count and the relaxation that follows a capture are VASP's. So are r²SCAN's own gap and band edges above, and the energy by which the perfect crystal traps a carrier, which therefore compares only roughly with the energies here.", "The level (+1/−1) takes more than one electron at once, but there the charge 0 lies 0.01 eV higher, so near that a negative U isn't shown.", "At a charge of −2, it has 1 Si at 1.74 Å and 2 Bi at 2.11 to 2.20 Å, where O had 1 Si at 1.61 Å and 1 Bi at 2.15 Å. At a charge of −1, with one unpaired electron and 72% of the atoms' spin on one C, it has 1 Si at 1.78 Å and 2 Bi at 2.20 to 2.34 Å, where O had 1 Si at 1.61 Å and 1 Bi at 2.15 Å. At a charge of +1, with one unpaired electron and 61% of the atoms' spin on one C, it has 1 O at 1.39 Å and 1 Bi at 2.23 Å, where O had 1 Si at 1.61 Å and 1 Bi at 2.15 Å (of which 1 Si is now 1.85 Å away), and lies 0.7 Å off the site, and one O atom has moved 1.1 Å towards the defect's site. At a charge of +4, it has 1 O at 1.17 Å, where O had 1 Si at 1.61 Å and 1 Bi at 2.15 Å (of which 1 Bi is now 3.69 Å away and 1 Si is now 2.70 Å away), and lies 1.2 Å off the site, and one Si atom has moved 1.8 Å off its site.", "At a charge of +2 it or the atoms near it can rearrange, but the best such structure that was found misses being stable by 0.24 eV where it comes nearest: it has 1 O at 1.28 Å, where O had 1 Si at 1.61 Å and 1 Bi at 2.15 Å (of which 1 Bi is now 2.50 Å away and 1 Si is now 1.92 Å away), and lies 0.7 Å off the site, and one Si atom has moved 1.5 Å off its site.", "These energies put the crystal 3 meV per atom above its competing phases of other formulas, which is within the functional's error, so it is taken as level with them, which narrows the chemical potentials' range or fixes them.", "The closed shell at a charge of +2 came out unstable beside a stable open one, from whose structure it wasn't started. So a lower form or spin of it may have been missed, and its energy and levels aren't settled.", "These numbers aren't settled, and are only for information. With the Fermi level at the valence-band top, the formation energy came out at 2.23 eV at a charge of +2.", "O₂ is taken as no richer than at 1000 K and 1 bar, and all else is at 0 K. With the Fermi level near enough to the valence-band top its energy may be below zero, and if so it would form until it had pushed the Fermi level back.", "The size correction reaches 2.8 eV, so the energy at a charge of +4 and +3 is less sure. No charge more positive than +4 was calculated, though it may reach one, so a level may be missing, and the formation energy too high. Each charge's spin was chosen at a k-point that splits degenerate levels, and in PBEsol unless another came close there, so a higher one may be the true one. Only the nearest neighbours are listed, so longer bonds may be left out. In such a compound of Bi, HSE06's gap may be too wide as well as too narrow, and the levels' depths err with it. The edges' error also passes into the formation energies of charged states, and of those with a shallow or localised carrier.", "At one or more charges, the potentials at the distant atoms, on which the correction for the supercell's size is aligned, disagree among themselves. So that correction is unusually uncertain there, and the values that it's likeliest to spoil aren't given.", "With two or more holes, this defect may have a lower structure than the search found, since the atoms around it can then bond or move in more ways than were tried. So the values that this is likeliest to change aren't given, and the others are for the structures that were found.", "The remaining notes are on the crystal's structure and ground state.", "Without spin–orbit coupling, a wide gap in r²SCAN of an oxide of Bi is typically within about 10% of the measured edge of absorption."]}, "run_times": {"this_property": ["Our DFT code, r²SCAN single point, 9 runs: from 10 s (84 atoms, 1 k-point) to 60 s (84 atoms, 1 k-point, spin-polarised, charged cell) on 4 vCPUs, summing to 4.9 min.", "Our DFT code, r²SCAN single point (28 atoms, 144 k-points): 8 s on 16 vCPUs (AMD EPYC).", "Our DFT code, HSE06 single point (28 atoms, 18 k-points): 41 s on 16 vCPUs (AMD EPYC).", "Our DFT code, r²SCAN single point with band energies (28 atoms, 75 k-points, bands at 4 k-points): 20 s on 4 vCPUs (AMD EPYC).", "Our DFT code, r²SCAN DFPT Γ-point phonons, permittivity and Born charges with their ground state (28 atoms, 48 k-points, further k-points of its own for the field's response): 85 s on 16 vCPUs (Intel Xeon).", "pydefect, finite-size charge corrections, 30 runs: 2 to 3 s each on 4 vCPUs, summing to 78 s.", "Its runs, timed or not, include those on the perfect crystal, and any on an element, but not those behind its hull of competing phases."]}}